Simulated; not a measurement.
{"material": "Ni₂Si on F-terminated diamond(001)", "family": "contacts to diamond", "design": {"semiconductor": "diamond", "face": "(001)", "contact": "Ni2Si", "termination": "F"}, "name": "Ni₂Si on F-terminated diamond(001)", "semiconductor": "diamond", "semiconductor_face": "(001)", "contact": "Ni2Si", "contact_structure": "Co₂Si type", "contact_space_group": "Pnma", "spin": "none, so any magnetic order is left out", "terminating_element": "F", "segregated_element": null, "method": "Periodic cells of alternating semiconductor and contact, each with two interfaces and its own orientation of the contact, which takes the strain. The learned potential PET-MAD chose each cell's endings and arrangement. Our DFT code then relaxed all but the semiconductor's middle in r²SCAN (PAW, 480 eV). A barrier joins r²SCAN's Fermi level to the bulk's HSE06 band edges through the electrostatic potential in that middle, with spin–orbit coupling in the valence edge. It and the interface energy are means of the cell's two interfaces. The interface energy is against the bulk semiconductor and the strained contact, whose strain energy is the learned potential's, at the chemical potentials given, which are in the middle of any range that is left free, and against the pure element for any added atoms. That with no reservoir has each cell at the potentials that favour it least, of those that the two crystals allow. A relaxation has settled once its forces are under 0.12 eV/Å and the next step promises under 0.03 eV, or once they are under 0.35 eV/Å and two steps have gained under 0.03 eV.", "check_against_measurements": {"summary": "This method failed its comparison with measurements on such contacts. Against published hole barriers of 38 contacts on bare or terminated diamond, it was 0.62 eV off (root mean square), and 0.31 eV too high on average. The difference between two contacts or terminations was 0.66 eV off, which ties with the 0.67 eV of predicting none. Compounds and interface energies are unchecked. That comparison came before terminated faces were made to keep their order, and a rerun of most of those cases was no better. The calculated gap is 5.30 eV, against a measured 5.47 (as quoted by Baumann and Nemanich, Journal of Applied Physics 83, 2072, 1998). So these values are this method's, and aren't known to be a real contact's.", "properties": {}}, "notes": ["the interface energy includes the added atoms' binding, against their own gas or crystal, so it can be negative", "every interface is clean and at 0 K; the search lets the outer 3 to 4 Å of each crystal mix, which for a reactive metal can take up most or all of the contact, as that may be only 11 Å thick", "the search is short and can miss the lowest arrangement, and the barriers have no image lowering or band bending", "the k-mesh is shifted to leave out the zone's centre, so states at a band's very edge aren't sampled; a negative barrier means that the Fermi level lies in the band, and its size is rough", "VASP supplied the band edges' small steps from the k-mesh to the true extrema, and the spin–orbit shift", "each face has one terminating atom for each of its outer atoms, and the search favoured arrangements that keep that layer on it under the contact"], "electron_barrier_eV": 1.71, "hole_barrier_eV": 3.58, "hse06_band_gap_eV": 5.3, "interface_energy_J_per_m2": -2.23, "interface_energy_with_no_reservoir_J_per_m2": -2.19, "values_are": "means over the cells", "cells_without_a_result": 0, "barrier_standard_error_eV": 0.16, "barrier_standard_error_is": "from the 0.23 eV by which such a contact's cells usually scatter", "chemical_potentials_against_the_elements_eV": {"C": 0.0, "Ni": -0.4, "Si": -0.79}, "cells": [{"contact_face": "(100)", "contact_strains_percent": [1.6, -3.7], "area_angstrom2": 50.7, "formula": "C168F16Ni48Si24", "electron_barrier_eV": 1.79, "hole_barrier_eV": 3.51, "interface_energy_J_per_m2": -2.34, "k_mesh": [4, 4, 1], "largest_force_eV_per_angstrom": 0.254, "relaxation_settled": true, "thickest_mixed_layer_angstrom": 0.0, "contact_atoms": 72, "contact_atoms_over_3.6_angstrom_from_the_semiconductors": 72, "structure_from_the_learned_potential": {"lattice_angstrom": [[5.035, 5.035, 0.0], [-5.035, 5.035, 0.0], [-1.826, -1.893, 39.023]], "species": ["Si", "Si", "Ni", "Ni", "Ni", "Ni", "Ni", "Ni", "Ni", "Ni", "Si", "Si", "Ni", "Si", "Ni", "Si", "Ni", "Ni", "F", "F", "F", "F", "F", "F", "F", "F", "C", "C", "C", "C", "C", "C", "C", "C", "C", "C", "C", "C", "C", "C", "C", "C", "C", "C", "C", "C", "C", "C", "C", "C", "C", "C", "C", "C", "C", "C", "C", "C", "C", "C", "C", "C", "C", "C", "C", "C", "C", "C", "C", "C", "C", "C", "C", "C", "C", "C", "C", "C", "C", "C", "C", "C", "C", "C", "C", "C", "C", "C", "C", "C", "C", "C", "C", "C", "C", "C", "C", "C", "C", "C", "C", "C", "C", "C", "C", "C", "C", "C", "C", "C", "C", "C", "C", "C", "C", "C", "C", "C", "C", "C", "C", "C", "C", "C", "C", "C", "C", "C", "C", "C", "C", "C", "C", "C", "C", "C", "C", "C", "C", "C", "C", "C", "C", "C", "C", "C", "C", "C", "C", "C", "C", "C", "C", "C", "C", "C", "C", "C", "C", "C", "C", "C", "C", "C", "C", "C", "C", "C", "C", "C", "C", "C", "C", "C", "C", "C", "C", "C", "C", "C", "C", "C", "C", "C", "C", "C", "C", "C", "C", "C", "C", "C", "C", "C", "F", "F", "F", "F", "F", "F", "F", "F", "Ni", "Ni", "Si", "Si", "Ni", "Ni", "Si", "Si", "Ni", "Ni", "Ni", "Ni", "Ni", "Ni", "Ni", "Ni", "Si", "Si", "Si", "Si", "Ni", "Ni", "Ni", "Ni", "Ni", "Ni", "Ni", "Ni", "Si", "Si", "Si", "Si", "Ni", "Ni", "Ni", "Ni", "Ni", "Ni", "Ni", "Ni", "Si", "Si", "Si", "Si", "Ni", "Ni", "Ni", "Ni", "Ni", "Ni", "Ni", "Ni", "Si", "Si"], "cartesian_positions_angstrom": [[-4.216, 4.586, -14.59], [-1.696, 2.066, -14.589], [-2.563, 6.236, -14.54], [-0.046, 3.718, -14.54], [1.729, 5.484, -13.911], [-0.796, 8.008, -13.91], [0.14, 1.387, -13.393], [-2.384, 3.9, -13.389], [-0.678, 5.603, -12.931], [1.84, 3.086, -12.918], [0.893, 7.175, -12.348], [3.4, 4.646, -12.321], [-4.464, 4.344, -12.211], [-2.824, 5.973, -12.218], [-1.936, 1.82, -12.21], [-0.306, 3.462, -12.216], [-1.227, 7.555, -11.533], [1.28, 5.061, -11.532], [1.26, 4.998, -9.213], [-1.264, 7.582, -9.212], [-1.239, 5.035, -9.212], [1.259, 2.532, -9.201], [1.276, 7.567, -9.201], [3.779, 5.035, -9.207], [-1.261, 2.545, -9.198], [-3.784, 5.005, -9.192], [1.259, 2.064, -7.924], [1.264, 7.106, -7.923], [-1.252, 5.486, -7.93], [-1.259, 2.073, -7.926], [-3.78, 5.482, -7.92], [3.777, 5.492, -7.927], [-1.261, 7.103, -7.916], [1.265, 5.489, -7.92], [-2.515, 5.12, -7.133], [-2.52, 7.474, -7.126], [0.002, 7.47, -7.129], [0.007, 5.111, -7.135], [2.521, 7.483, -7.128], [2.522, 5.118, -7.127], [-0.005, 0.079, -7.128], [-0.002, 2.439, -7.129], [-2.521, 3.785, -6.311], [0.002, 3.777, -6.312], [0.0, 8.81, -6.314], [2.52, 3.779, -6.312], [0.001, 6.289, -6.147], [-2.516, 6.293, -6.143], [2.521, 6.302, -6.147], [0.006, 1.259, -6.147], [-3.778, 3.774, -5.384], [3.778, 3.78, -5.383], [-1.26, 3.775, -5.386], [1.259, 3.779, -5.386], [-1.256, 6.292, -5.288], [3.782, 6.295, -5.294], [1.262, 1.258, -5.29], [1.262, 6.292, -5.295], [1.259, 2.529, -4.448], [-1.259, 7.563, -4.45], [-1.259, 2.526, -4.449], [1.257, 5.027, -4.448], [1.26, 7.558, -4.449], [3.777, 5.03, -4.448], [-1.259, 5.023, -4.448], [-3.776, 5.024, -4.449], [0.0, 0.0, -3.561], [0.0, 2.518, -3.561], [-2.518, 2.518, -3.561], [-2.518, 5.036, -3.561], [2.518, 2.518, -3.561], [2.518, 5.036, -3.561], [0.0, 5.036, -3.561], [0.0, 7.553, -3.561], [0.0, 1.259, -2.67], [0.0, 3.777, -2.67], [-2.518, 3.777, -2.67], [-2.518, 6.294, -2.67], [2.518, 3.777, -2.67], [2.518, 6.294, -2.67], [0.0, 6.294, -2.67], [0.0, 8.812, -2.67], [-3.777, 3.777, -1.78], [1.259, 1.259, -1.78], [-1.259, 1.259, -1.78], [-1.259, 3.777, -1.78], [-1.259, 6.294, -1.78], [3.777, 3.777, -1.78], [1.259, 3.777, -1.78], [1.259, 6.294, -1.78], [-3.777, 5.036, -0.89], [1.259, 2.518, -0.89], [-1.259, 2.518, -0.89], [-1.259, 5.036, -0.89], [-1.259, 7.553, -0.89], [3.777, 5.036, -0.89], [1.259, 5.036, -0.89], [1.259, 7.553, -0.89], [-2.518, 2.518, 0.0], [-2.518, 5.036, 0.0], [0.0, 0.0, 0.0], [0.0, 2.518, 0.0], [0.0, 5.036, 0.0], [0.0, 7.553, 0.0], [2.518, 2.518, 0.0], [2.518, 5.036, 0.0], [-2.518, 3.777, 0.89], [-2.518, 6.294, 0.89], [0.0, 1.259, 0.89], [0.0, 3.777, 0.89], [0.0, 6.294, 0.89], [0.0, 8.812, 0.89], [2.518, 3.777, 0.89], [2.518, 6.294, 0.89], [-1.259, 1.259, 1.78], [-1.259, 3.777, 1.78], [-3.777, 3.777, 1.78], [1.259, 1.259, 1.78], [1.259, 3.777, 1.78], [1.259, 6.294, 1.78], [-1.259, 6.294, 1.78], [3.777, 3.777, 1.78], [-1.259, 2.518, 2.67], [-1.259, 5.036, 2.67], [-3.777, 5.036, 2.67], [1.259, 2.518, 2.67], [1.259, 5.036, 2.67], [1.259, 7.553, 2.67], [-1.259, 7.553, 2.67], [3.777, 5.036, 2.67], [0.0, 0.0, 3.561], [0.0, 2.518, 3.561], [-2.518, 2.518, 3.561], [-2.518, 5.036, 3.561], [2.518, 2.518, 3.561], [2.518, 5.036, 3.561], [0.0, 5.036, 3.561], [0.0, 7.553, 3.561], [-0.002, 3.776, 4.446], [-0.0, 6.294, 4.445], [-0.001, 1.26, 4.444], [-0.003, 8.811, 4.442], [2.517, 6.294, 4.454], [-2.52, 3.777, 4.454], [2.518, 3.776, 4.454], [-2.52, 6.295, 4.453], [-1.245, 1.26, 5.338], [1.244, 1.258, 5.339], [1.242, 8.815, 5.337], [1.245, 3.778, 5.337], [1.244, 6.296, 5.34], [-1.248, 3.776, 5.338], [-1.245, 8.811, 5.339], [-1.247, 6.292, 5.336], [-3.795, 5.037, 6.229], [1.244, 5.036, 6.228], [3.79, 5.036, 6.225], [-1.246, 2.518, 6.228], [-1.244, 5.034, 6.226], [1.243, 2.519, 6.226], [1.244, 7.556, 6.227], [-1.244, 7.55, 6.225], [-2.518, 7.549, 7.062], [2.516, 5.034, 7.065], [-2.519, 5.04, 7.062], [-2.52, 2.519, 7.066], [-0.0, 2.515, 7.167], [-0.004, 10.074, 7.168], [0.001, 7.554, 7.169], [-0.001, 5.035, 7.168], [2.514, 3.775, 7.918], [2.515, 6.295, 7.92], [-2.518, 6.294, 7.922], [-2.52, 3.78, 7.918], [-0.0, 8.815, 8.095], [0.001, 1.258, 8.098], [-0.004, 3.774, 8.093], [-0.003, 6.294, 8.093], [3.695, 6.291, 8.906], [3.692, 3.776, 8.903], [1.337, 3.783, 8.904], [-1.342, 6.292, 8.908], [-1.344, 3.772, 8.906], [1.335, 6.292, 8.908], [-3.695, 6.296, 8.91], [-3.697, 3.774, 8.908], [3.32, 5.032, 9.695], [1.711, 7.551, 9.694], [-1.711, 7.553, 9.702], [-1.712, 5.031, 9.701], [1.708, 2.523, 9.697], [-1.714, 2.512, 9.706], [-3.328, 5.033, 9.702], [1.709, 5.037, 9.707], [-1.231, 5.039, 10.97], [1.238, 2.523, 10.971], [-1.248, 7.554, 10.981], [1.258, 5.043, 10.988], [3.809, 5.036, 10.989], [-1.256, 2.509, 10.984], [1.226, 7.546, 10.989], [-3.785, 5.034, 10.982], [3.779, 4.978, 13.307], [1.285, 7.485, 13.309], [0.343, 1.53, 13.988], [-2.168, 4.048, 13.991], [1.987, 3.16, 13.982], [-0.536, 5.688, 13.984], [-0.84, 7.894, 14.105], [1.666, 5.366, 14.133], [-4.315, 4.423, 14.691], [-1.797, 1.904, 14.704], [-2.616, 6.12, 15.167], [-0.093, 3.608, 15.163], [0.832, 7.057, 15.683], [3.356, 4.531, 15.684], [0.087, 1.269, 16.311], [-2.431, 3.787, 16.313], [1.742, 2.922, 16.363], [-0.778, 5.441, 16.364], [2.962, 6.66, 16.946], [0.443, 9.178, 16.938], [1.333, 5.033, 17.11], [-1.186, 7.549, 17.116], [-0.421, 3.279, 17.668], [-2.941, 5.795, 17.67], [1.176, 7.395, 18.189], [3.696, 4.875, 18.189], [-0.591, 5.625, 18.711], [1.926, 3.108, 18.712], [-2.232, 3.984, 18.88], [0.285, 1.467, 18.88], [1.542, 5.241, 19.418], [-0.976, 7.758, 19.423], [3.185, 6.884, 19.601], [0.667, 9.402, 19.601], [-0.078, 3.622, 20.135], [-2.594, 6.138, 20.136], [0.809, 7.026, 20.661], [3.326, 4.51, 20.66], [-2.451, 3.763, 21.196], [0.066, 1.246, 21.195], [-0.806, 5.408, 21.376], [1.712, 2.892, 21.372], [2.968, 6.665, 21.917], [0.451, 9.182, 21.916], [1.326, 5.024, 22.088], [-1.192, 7.541, 22.087], [-0.443, 3.253, 22.607], [-2.963, 5.772, 22.607], [1.154, 7.368, 23.128], [3.674, 4.853, 23.126], [-0.598, 5.616, 23.686], [1.921, 3.099, 23.68], [-2.225, 3.988, 23.852], [0.293, 1.472, 23.86]]}, "structure_relaxed_in_r2scan": {"lattice_angstrom": [[5.035, 5.035, 0.0], [-5.035, 5.035, 0.0], [-1.814, -1.878, 40.237]], "species": ["Si", "Si", "Ni", "Ni", "Ni", "Ni", "Ni", "Ni", "Ni", "Ni", "Si", "Si", "Ni", "Si", "Ni", "Si", "Ni", "Ni", "F", "F", "F", "F", "F", "F", "F", "F", "C", "C", "C", "C", "C", "C", "C", "C", "C", "C", "C", "C", "C", "C", "C", "C", "C", "C", "C", "C", "C", "C", "C", "C", "C", "C", "C", "C", "C", "C", "C", "C", "C", "C", "C", "C", "C", "C", "C", "C", "C", "C", "C", "C", "C", "C", "C", "C", "C", "C", "C", "C", "C", "C", "C", "C", "C", "C", "C", "C", "C", "C", "C", "C", "C", "C", "C", "C", "C", "C", "C", "C", "C", "C", "C", "C", "C", "C", "C", "C", "C", "C", "C", "C", "C", "C", "C", "C", "C", "C", "C", "C", "C", "C", "C", "C", "C", "C", "C", "C", "C", "C", "C", "C", "C", "C", "C", "C", "C", "C", "C", "C", "C", "C", "C", "C", "C", "C", "C", "C", "C", "C", "C", "C", "C", "C", "C", "C", "C", "C", "C", "C", "C", "C", "C", "C", "C", "C", "C", "C", "C", "C", "C", "C", "C", "C", "C", "C", "C", "C", "C", "C", "C", "C", "C", "C", "C", "C", "C", "C", "C", "C", "C", "C", "C", "C", "C", "C", "F", "F", "F", "F", "F", "F", "F", "F", "Ni", "Ni", "Si", "Si", "Ni", "Ni", "Si", "Si", "Ni", "Ni", "Ni", "Ni", "Ni", "Ni", "Ni", "Ni", "Si", "Si", "Si", "Si", "Ni", "Ni", "Ni", "Ni", "Ni", "Ni", "Ni", "Ni", "Si", "Si", "Si", "Si", "Ni", "Ni", "Ni", "Ni", "Ni", "Ni", "Ni", "Ni", "Si", "Si", "Si", "Si", "Ni", "Ni", "Ni", "Ni", "Ni", "Ni", "Ni", "Ni", "Si", "Si"], "cartesian_positions_angstrom": [[-4.197, 4.605, -15.261], [-1.679, 2.087, -15.261], [-2.553, 6.249, -15.146], [-0.036, 3.731, -15.145], [1.767, 5.535, -14.569], [-0.75, 8.051, -14.569], [0.102, 1.35, -14.035], [-2.418, 3.866, -14.033], [-0.698, 5.587, -13.494], [1.821, 3.07, -13.493], [0.863, 7.148, -12.736], [3.38, 4.628, -12.73], [-4.476, 4.328, -12.827], [-2.834, 5.968, -12.81], [-1.956, 1.808, -12.826], [-0.316, 3.451, -12.809], [-1.276, 7.524, -12.143], [1.24, 5.008, -12.145], [1.261, 5.016, -9.202], [-1.258, 7.566, -9.195], [-1.26, 5.031, -9.203], [1.256, 2.497, -9.208], [1.26, 7.561, -9.193], [3.78, 5.044, -9.208], [-1.258, 2.514, -9.21], [-3.786, 5.041, -9.207], [1.259, 2.069, -7.932], [1.263, 7.102, -7.928], [-1.262, 5.482, -7.934], [-1.259, 2.07, -7.941], [-3.78, 5.483, -7.938], [3.778, 5.484, -7.937], [-1.256, 7.105, -7.929], [1.259, 5.48, -7.936], [-2.522, 5.117, -7.128], [-2.517, 7.475, -7.13], [0.004, 7.473, -7.125], [-0.001, 5.116, -7.132], [2.522, 7.473, -7.126], [2.52, 5.115, -7.133], [-0.002, 0.078, -7.128], [-0.002, 2.44, -7.132], [-2.514, 3.777, -6.316], [0.002, 3.777, -6.321], [-0.002, 8.812, -6.314], [2.516, 3.778, -6.32], [0.003, 6.291, -6.143], [-2.514, 6.297, -6.144], [2.52, 6.292, -6.145], [0.002, 1.261, -6.148], [-3.775, 3.775, -5.388], [3.772, 3.777, -5.389], [-1.254, 3.775, -5.389], [1.258, 3.773, -5.389], [-1.256, 6.294, -5.289], [3.779, 6.294, -5.294], [1.26, 1.255, -5.294], [1.262, 6.294, -5.289], [1.259, 2.522, -4.451], [-1.259, 7.563, -4.449], [-1.258, 2.524, -4.449], [1.259, 5.024, -4.45], [1.259, 7.562, -4.448], [3.776, 5.028, -4.451], [-1.259, 5.024, -4.448], [-3.777, 5.025, -4.449], [0.0, 0.0, -3.561], [0.0, 2.518, -3.561], [-2.518, 2.518, -3.561], [-2.518, 5.036, -3.561], [2.518, 2.518, -3.561], [2.518, 5.036, -3.561], [0.0, 5.036, -3.561], [0.0, 7.553, -3.561], [0.0, 1.259, -2.67], [0.0, 3.777, -2.67], [-2.518, 3.777, -2.67], [-2.518, 6.294, -2.67], [2.518, 3.777, -2.67], [2.518, 6.294, -2.67], [0.0, 6.294, -2.67], [0.0, 8.812, -2.67], [-3.777, 3.777, -1.78], [1.259, 1.259, -1.78], [-1.259, 1.259, -1.78], [-1.259, 3.777, -1.78], [-1.259, 6.294, -1.78], [3.777, 3.777, -1.78], [1.259, 3.777, -1.78], [1.259, 6.294, -1.78], [-3.777, 5.036, -0.89], [1.259, 2.518, -0.89], [-1.259, 2.518, -0.89], [-1.259, 5.036, -0.89], [-1.259, 7.553, -0.89], [3.777, 5.036, -0.89], [1.259, 5.036, -0.89], [1.259, 7.553, -0.89], [-2.518, 2.518, 0.0], [-2.518, 5.036, 0.0], [0.0, 0.0, 0.0], [0.0, 2.518, 0.0], [0.0, 5.036, 0.0], [0.0, 7.553, 0.0], [2.518, 2.518, 0.0], [2.518, 5.036, 0.0], [-2.518, 3.777, 0.89], [-2.518, 6.294, 0.89], [0.0, 1.259, 0.89], [0.0, 3.777, 0.89], [0.0, 6.294, 0.89], [0.0, 8.812, 0.89], [2.518, 3.777, 0.89], [2.518, 6.294, 0.89], [-1.259, 1.259, 1.78], [-1.259, 3.777, 1.78], [-3.777, 3.777, 1.78], [1.259, 1.259, 1.78], [1.259, 3.777, 1.78], [1.259, 6.294, 1.78], [-1.259, 6.294, 1.78], [3.777, 3.777, 1.78], [-1.259, 2.518, 2.67], [-1.259, 5.036, 2.67], [-3.777, 5.036, 2.67], [1.259, 2.518, 2.67], [1.259, 5.036, 2.67], [1.259, 7.553, 2.67], [-1.259, 7.553, 2.67], [3.777, 5.036, 2.67], [0.0, 0.0, 3.561], [0.0, 2.518, 3.561], [-2.518, 2.518, 3.561], [-2.518, 5.036, 3.561], [2.518, 2.518, 3.561], [2.518, 5.036, 3.561], [0.0, 5.036, 3.561], [0.0, 7.553, 3.561], [-0.002, 3.777, 4.446], [-0.003, 6.294, 4.445], [-0.002, 1.259, 4.446], [-0.002, 8.812, 4.445], [2.518, 6.294, 4.455], [-2.521, 3.777, 4.455], [2.516, 3.777, 4.455], [-2.517, 6.294, 4.454], [-1.246, 1.258, 5.34], [1.244, 1.258, 5.337], [1.242, 8.812, 5.34], [1.244, 3.775, 5.34], [1.244, 6.296, 5.337], [-1.248, 3.775, 5.339], [-1.247, 8.81, 5.34], [-1.247, 6.294, 5.341], [-3.788, 5.036, 6.23], [1.245, 5.037, 6.226], [3.792, 5.034, 6.227], [-1.243, 2.517, 6.229], [-1.244, 5.034, 6.229], [1.245, 2.516, 6.229], [1.245, 7.553, 6.229], [-1.247, 7.553, 6.231], [-2.519, 7.553, 7.07], [2.519, 5.034, 7.066], [-2.516, 5.035, 7.069], [-2.517, 2.519, 7.068], [0.001, 2.516, 7.174], [0.001, 10.07, 7.17], [-0.0, 7.552, 7.171], [0.002, 5.036, 7.173], [2.513, 3.777, 7.922], [2.519, 6.294, 7.92], [-2.518, 6.293, 7.922], [-2.512, 3.777, 7.923], [-0.0, 8.811, 8.097], [-0.001, 1.255, 8.099], [-0.001, 3.776, 8.099], [-0.001, 6.296, 8.099], [3.697, 6.296, 8.91], [3.697, 3.779, 8.905], [1.336, 3.777, 8.91], [-1.34, 6.295, 8.909], [-1.336, 3.771, 8.913], [1.339, 6.291, 8.906], [-3.698, 6.299, 8.908], [-3.696, 3.777, 8.905], [3.327, 5.036, 9.712], [1.706, 7.552, 9.707], [-1.71, 7.556, 9.709], [-1.706, 5.034, 9.714], [1.704, 2.519, 9.718], [-1.71, 2.515, 9.722], [-3.329, 5.038, 9.708], [1.708, 5.035, 9.715], [-1.266, 5.039, 10.985], [1.266, 2.513, 10.99], [-1.254, 7.557, 10.976], [1.262, 5.039, 10.984], [3.803, 5.037, 10.977], [-1.258, 2.506, 10.99], [1.24, 7.555, 10.976], [-3.782, 5.035, 10.977], [3.828, 5.017, 13.774], [1.315, 7.532, 13.774], [0.351, 1.536, 14.441], [-2.165, 4.054, 14.442], [1.996, 3.177, 14.449], [-0.525, 5.699, 14.449], [-0.822, 7.916, 14.403], [1.691, 5.395, 14.412], [-4.298, 4.441, 15.128], [-1.779, 1.924, 15.131], [-2.581, 6.157, 15.648], [-0.06, 3.642, 15.645], [0.795, 7.015, 16.182], [3.312, 4.498, 16.182], [0.076, 1.261, 16.776], [-2.441, 3.779, 16.777], [1.721, 2.905, 16.874], [-0.797, 5.424, 16.874], [2.91, 6.613, 17.315], [0.393, 9.131, 17.313], [1.301, 5.003, 17.605], [-1.217, 7.521, 17.605], [-0.471, 3.232, 18.189], [-2.989, 5.749, 18.19], [1.234, 7.455, 18.682], [3.753, 4.937, 18.682], [-0.581, 5.639, 19.21], [1.936, 3.121, 19.211], [-2.198, 4.022, 19.453], [0.319, 1.504, 19.453], [1.583, 5.285, 19.839], [-0.935, 7.803, 19.84], [3.209, 6.911, 20.114], [0.691, 9.428, 20.115], [-0.022, 3.68, 20.694], [-2.54, 6.198, 20.694], [0.763, 6.983, 21.158], [3.281, 4.466, 21.158], [-2.467, 3.752, 21.718], [0.05, 1.235, 21.718], [-0.846, 5.374, 22.015], [1.671, 2.856, 22.015], [2.939, 6.641, 22.384], [0.422, 9.159, 22.385], [1.322, 5.024, 22.638], [-1.196, 7.542, 22.638], [-0.502, 3.199, 23.171], [-3.02, 5.718, 23.171], [1.225, 7.445, 23.658], [3.743, 4.928, 23.658], [-0.554, 5.666, 24.24], [1.964, 3.148, 24.24], [-2.16, 4.06, 24.563], [0.357, 1.542, 24.564]]}}, {"contact_face": "(001)", "contact_strains_percent": [2.1, 2.1], "area_angstrom2": 38.0, "formula": "C120F12Ni39Si20", "electron_barrier_eV": 1.64, "hole_barrier_eV": 3.66, "interface_energy_J_per_m2": -2.12, "k_mesh": [6, 4, 1], "largest_force_eV_per_angstrom": 0.189, "relaxation_settled": true, "thickest_mixed_layer_angstrom": 0.0, "contact_atoms": 59, "contact_atoms_over_3.6_angstrom_from_the_semiconductors": 59, "structure_from_the_learned_potential": {"lattice_angstrom": [[5.035, 0.0, 0.0], [0.0, 7.553, 0.0], [0.103, -0.48, 40.314]], "species": ["Ni", "Ni", "Si", "Si", "Ni", "Ni", "Ni", "Ni", "Si", "Si", "Ni", "Ni", "F", "F", "F", "F", "F", "F", "C", "C", "C", "C", "C", "C", "C", "C", "C", "C", "C", "C", "C", "C", "C", "C", "C", "C", "C", "C", "C", "C", "C", "C", "C", "C", "C", "C", "C", "C", "C", "C", "C", "C", "C", "C", "C", "C", "C", "C", "C", "C", "C", "C", "C", "C", "C", "C", "C", "C", "C", "C", "C", "C", "C", "C", "C", "C", "C", "C", "C", "C", "C", "C", "C", "C", "C", "C", "C", "C", "C", "C", "C", "C", "C", "C", "C", "C", "C", "C", "C", "C", "C", "C", "C", "C", "C", "C", "C", "C", "C", "C", "C", "C", "C", "C", "C", "C", "C", "C", "C", "C", "C", "C", "C", "C", "C", "C", "C", "C", "C", "C", "C", "C", "C", "C", "C", "C", "C", "C", "F", "F", "F", "F", "F", "F", "Ni", "Si", "Si", "Ni", "Ni", "Ni", "Ni", "Si", "Si", "Ni", "Ni", "Ni", "Ni", "Si", "Si", "Ni", "Ni", "Ni", "Ni", "Si", "Si", "Ni", "Ni", "Ni", "Ni", "Si", "Si", "Ni", "Ni", "Ni", "Ni", "Si", "Si", "Ni", "Ni", "Ni", "Ni", "Si", "Si", "Ni", "Ni", "Ni", "Ni", "Si", "Si", "Ni", "Ni"], "cartesian_positions_angstrom": [[2.934, 4.251, -15.275], [2.933, 0.478, -15.265], [4.191, 2.368, -14.512], [4.172, 6.138, -14.49], [1.412, 6.132, -14.141], [1.414, 2.371, -14.133], [4.817, 0.476, -13.357], [4.813, 4.254, -13.349], [2.16, 0.473, -13.057], [2.207, 4.255, -13.054], [3.292, 2.344, -12.473], [3.275, 6.16, -12.44], [3.789, 6.298, -10.113], [3.79, 1.269, -10.097], [1.239, 1.26, -10.084], [1.244, 6.291, -10.092], [1.248, 3.784, -10.087], [3.799, 3.776, -10.089], [1.708, 1.258, -8.809], [1.711, 6.292, -8.812], [3.327, 6.293, -8.812], [3.326, 1.261, -8.809], [1.712, 3.777, -8.808], [3.328, 3.775, -8.809], [3.701, -0.0, -8.022], [3.698, 5.035, -8.019], [1.345, -0.0, -8.016], [1.34, 5.034, -8.014], [3.697, 2.518, -8.015], [1.343, 2.518, -8.015], [5.039, -0.001, -7.209], [5.035, 5.034, -7.207], [5.037, 2.518, -7.206], [2.523, -0.002, -7.034], [2.521, 5.038, -7.033], [2.52, 2.519, -7.031], [0.0, 1.261, -6.278], [0.001, 3.779, -6.277], [-0.003, 6.294, -6.283], [2.52, 6.293, -6.18], [2.518, 1.258, -6.177], [2.52, 3.778, -6.18], [3.79, 1.259, -5.339], [3.79, 6.295, -5.338], [1.246, 6.294, -5.341], [3.79, 3.775, -5.336], [1.245, 1.26, -5.34], [1.248, 3.778, -5.338], [3.79, 5.036, -4.447], [3.789, 7.555, -4.449], [1.247, 7.555, -4.449], [1.246, 5.035, -4.446], [3.788, 2.518, -4.449], [1.246, 2.517, -4.451], [2.518, 0.0, -3.561], [2.518, 2.518, -3.561], [2.518, 5.036, -3.561], [0.0, 0.0, -3.561], [0.0, 2.518, -3.561], [0.0, 5.036, -3.561], [2.518, 1.259, -2.67], [2.518, 3.777, -2.67], [2.518, 6.294, -2.67], [0.0, 1.259, -2.67], [0.0, 3.777, -2.67], [5.036, 6.294, -2.67], [3.777, 6.294, -1.78], [3.777, 1.259, -1.78], [3.777, 3.777, -1.78], [1.259, 6.294, -1.78], [1.259, 1.259, -1.78], [1.259, 3.777, -1.78], [3.777, 7.553, -0.89], [3.777, 2.518, -0.89], [3.777, 5.036, -0.89], [1.259, 7.553, -0.89], [1.259, 2.518, -0.89], [1.259, 5.036, -0.89], [0.0, 5.036, 0.0], [0.0, 0.0, 0.0], [0.0, 2.518, 0.0], [2.518, 5.036, 0.0], [2.518, 0.0, 0.0], [2.518, 2.518, 0.0], [0.0, 6.294, 0.89], [0.0, 1.259, 0.89], [0.0, 3.777, 0.89], [2.518, 6.294, 0.89], [2.518, 1.259, 0.89], [2.518, 3.777, 0.89], [1.259, 3.777, 1.78], [1.259, 6.294, 1.78], [1.259, 1.259, 1.78], [3.777, 3.777, 1.78], [3.777, 6.294, 1.78], [3.777, 1.259, 1.78], [1.259, 5.036, 2.67], [1.259, 7.553, 2.67], [1.259, 2.518, 2.67], [3.777, 5.036, 2.67], [3.777, 7.553, 2.67], [3.777, 2.518, 2.67], [2.518, 2.518, 3.561], [2.518, 5.036, 3.561], [2.518, 0.0, 3.561], [5.036, 2.518, 3.561], [5.036, 5.036, 3.561], [5.036, 0.0, 3.561], [2.51, 6.293, 4.449], [0.007, 3.775, 4.446], [2.509, 1.258, 4.451], [2.508, 3.778, 4.448], [0.009, 6.295, 4.447], [0.008, 1.26, 4.453], [3.774, 1.258, 5.293], [3.777, 6.294, 5.293], [3.775, 3.774, 5.291], [1.259, 6.297, 5.388], [1.258, 3.777, 5.385], [1.26, 1.257, 5.388], [3.778, 0.001, 6.15], [3.78, 5.034, 6.149], [3.775, 2.517, 6.148], [1.259, 5.034, 6.317], [1.26, -0.001, 6.319], [1.257, 2.52, 6.316], [2.601, 7.553, 7.134], [4.952, 2.517, 7.128], [2.601, 5.031, 7.134], [4.954, 5.036, 7.133], [4.953, -0.001, 7.132], [2.597, 2.517, 7.135], [4.588, 3.776, 7.928], [2.963, 1.259, 7.933], [4.581, 1.26, 7.928], [2.974, 3.775, 7.927], [4.587, 6.292, 7.931], [2.972, 6.288, 7.926], [0.021, 3.778, 9.203], [2.504, 1.263, 9.211], [0.028, 6.289, 9.201], [0.014, 1.261, 9.204], [2.504, 6.29, 9.202], [2.486, 3.775, 9.219], [3.139, 3.776, 11.437], [4.187, 5.662, 12.098], [4.19, 1.893, 12.101], [1.602, 5.682, 12.345], [1.603, 1.873, 12.347], [4.951, 0.0, 13.082], [4.964, 3.779, 13.154], [2.27, -0.0, 13.418], [2.2, 3.779, 13.464], [3.4, 5.69, 14.261], [3.399, 1.864, 14.262], [0.872, 5.668, 14.75], [0.871, 1.886, 14.75], [4.657, 0.001, 15.411], [4.668, 3.778, 15.429], [2.319, 0.0, 15.741], [2.353, 3.777, 15.745], [4.072, 5.667, 16.638], [4.072, 1.888, 16.637], [1.754, 5.666, 16.937], [1.755, 1.889, 16.937], [0.506, 0.0, 17.628], [0.515, 3.777, 17.632], [3.026, -0.0, 18.195], [3.03, 3.776, 18.197], [4.283, 5.666, 18.892], [4.284, 1.887, 18.891], [1.563, 5.665, 19.215], [1.563, 1.887, 19.215], [4.888, -0.001, 20.074], [4.887, 3.776, 20.074], [2.169, -0.001, 20.396], [2.168, 3.776, 20.394], [3.418, 5.664, 21.089], [3.417, 1.886, 21.086], [0.899, 5.663, 21.666], [0.899, 1.887, 21.667], [4.685, -0.003, 22.344], [4.683, 3.776, 22.344], [2.367, -0.002, 22.654], [2.366, 3.774, 22.651], [4.094, 5.664, 23.541], [4.091, 1.886, 23.532], [1.788, 5.663, 23.881], [1.787, 1.886, 23.885], [0.529, -0.001, 24.527], [0.526, 3.773, 24.526]]}, "structure_relaxed_in_r2scan": {"lattice_angstrom": [[5.035, 0.0, 0.0], [0.0, 7.553, 0.0], [0.069, -0.471, 41.402]], "species": ["Ni", "Ni", "Si", "Si", "Ni", "Ni", "Ni", "Ni", "Si", "Si", "Ni", "Ni", "F", "F", "F", "F", "F", "F", "C", "C", "C", "C", "C", "C", "C", "C", "C", "C", "C", "C", "C", "C", "C", "C", "C", "C", "C", "C", "C", "C", "C", "C", "C", "C", "C", "C", "C", "C", "C", "C", "C", "C", "C", "C", "C", "C", "C", "C", "C", "C", "C", "C", "C", "C", "C", "C", "C", "C", "C", "C", "C", "C", "C", "C", "C", "C", "C", "C", "C", "C", "C", "C", "C", "C", "C", "C", "C", "C", "C", "C", "C", "C", "C", "C", "C", "C", "C", "C", "C", "C", "C", "C", "C", "C", "C", "C", "C", "C", "C", "C", "C", "C", "C", "C", "C", "C", "C", "C", "C", "C", "C", "C", "C", "C", "C", "C", "C", "C", "C", "C", "C", "C", "C", "C", "C", "C", "C", "C", "F", "F", "F", "F", "F", "F", "Ni", "Si", "Si", "Ni", "Ni", "Ni", "Ni", "Si", "Si", "Ni", "Ni", "Ni", "Ni", "Si", "Si", "Ni", "Ni", "Ni", "Ni", "Si", "Si", "Ni", "Ni", "Ni", "Ni", "Si", "Si", "Ni", "Ni", "Ni", "Ni", "Si", "Si", "Ni", "Ni", "Ni", "Ni", "Si", "Si", "Ni", "Ni", "Ni", "Ni", "Si", "Si", "Ni", "Ni"], "cartesian_positions_angstrom": [[2.934, 4.246, -15.833], [2.932, 0.47, -15.835], [4.255, 2.358, -15.193], [4.254, 6.135, -15.192], [1.436, 6.134, -14.769], [1.436, 2.359, -14.769], [4.855, 0.47, -13.985], [4.855, 4.246, -13.986], [2.139, 0.47, -13.6], [2.14, 4.247, -13.598], [3.334, 2.357, -13.191], [3.334, 6.135, -13.188], [3.78, 6.297, -10.091], [3.777, 1.258, -10.092], [1.249, 1.263, -10.101], [1.247, 6.294, -10.097], [1.252, 3.772, -10.094], [3.781, 3.774, -10.094], [1.703, 1.261, -8.833], [1.704, 6.295, -8.83], [3.325, 6.295, -8.822], [3.325, 1.259, -8.823], [1.706, 3.776, -8.826], [3.327, 3.777, -8.826], [3.701, 0.0, -8.019], [3.698, 5.035, -8.019], [1.339, 0.002, -8.023], [1.338, 5.036, -8.021], [3.698, 2.519, -8.02], [1.337, 2.516, -8.021], [5.039, -0.001, -7.208], [5.036, 5.037, -7.209], [5.036, 2.518, -7.209], [2.518, -0.002, -7.035], [2.517, 5.037, -7.033], [2.516, 2.518, -7.035], [0.001, 1.258, -6.284], [-0.001, 3.777, -6.284], [0.0, 6.294, -6.281], [2.519, 6.295, -6.178], [2.518, 1.258, -6.182], [2.518, 3.777, -6.181], [3.79, 1.259, -5.342], [3.79, 6.295, -5.339], [1.246, 6.294, -5.34], [3.789, 3.776, -5.34], [1.246, 1.26, -5.34], [1.245, 3.777, -5.342], [3.79, 5.035, -4.451], [3.79, 7.555, -4.45], [1.246, 7.553, -4.451], [1.246, 5.034, -4.451], [3.789, 2.517, -4.451], [1.246, 2.519, -4.451], [2.518, 0.0, -3.561], [2.518, 2.518, -3.561], [2.518, 5.036, -3.561], [0.0, 0.0, -3.561], [0.0, 2.518, -3.561], [0.0, 5.036, -3.561], [2.518, 1.259, -2.67], [2.518, 3.777, -2.67], [2.518, 6.294, -2.67], [0.0, 1.259, -2.67], [0.0, 3.777, -2.67], [5.036, 6.294, -2.67], [3.777, 6.294, -1.78], [3.777, 1.259, -1.78], [3.777, 3.777, -1.78], [1.259, 6.294, -1.78], [1.259, 1.259, -1.78], [1.259, 3.777, -1.78], [3.777, 7.553, -0.89], [3.777, 2.518, -0.89], [3.777, 5.036, -0.89], [1.259, 7.553, -0.89], [1.259, 2.518, -0.89], [1.259, 5.036, -0.89], [0.0, 5.036, 0.0], [0.0, 0.0, 0.0], [0.0, 2.518, 0.0], [2.518, 5.036, 0.0], [2.518, 0.0, 0.0], [2.518, 2.518, 0.0], [0.0, 6.294, 0.89], [0.0, 1.259, 0.89], [0.0, 3.777, 0.89], [2.518, 6.294, 0.89], [2.518, 1.259, 0.89], [2.518, 3.777, 0.89], [1.259, 3.777, 1.78], [1.259, 6.294, 1.78], [1.259, 1.259, 1.78], [3.777, 3.777, 1.78], [3.777, 6.294, 1.78], [3.777, 1.259, 1.78], [1.259, 5.036, 2.67], [1.259, 7.553, 2.67], [1.259, 2.518, 2.67], [3.777, 5.036, 2.67], [3.777, 7.553, 2.67], [3.777, 2.518, 2.67], [2.518, 2.518, 3.561], [2.518, 5.036, 3.561], [2.518, 0.0, 3.561], [5.036, 2.518, 3.561], [5.036, 5.036, 3.561], [5.036, 0.0, 3.561], [2.509, 6.294, 4.45], [0.009, 3.776, 4.449], [2.51, 1.259, 4.449], [2.507, 3.777, 4.45], [0.009, 6.294, 4.451], [0.009, 1.259, 4.45], [3.777, 1.257, 5.295], [3.776, 6.294, 5.294], [3.776, 3.778, 5.293], [1.26, 6.297, 5.392], [1.258, 3.772, 5.391], [1.26, 1.259, 5.389], [3.778, -0.002, 6.149], [3.776, 5.036, 6.148], [3.777, 2.519, 6.145], [1.257, 5.034, 6.314], [1.26, 0.003, 6.319], [1.257, 2.516, 6.32], [2.598, 7.55, 7.134], [4.955, 2.517, 7.13], [2.594, 5.036, 7.131], [4.957, 5.036, 7.13], [4.959, -0.0, 7.13], [2.598, 2.52, 7.13], [4.589, 3.777, 7.938], [2.968, 1.259, 7.936], [4.592, 1.257, 7.938], [2.967, 3.779, 7.937], [4.588, 6.295, 7.936], [2.966, 6.291, 7.942], [0.007, 3.777, 9.207], [2.519, 1.254, 9.205], [0.011, 6.298, 9.202], [0.018, 1.251, 9.203], [2.517, 6.293, 9.211], [2.517, 3.783, 9.211], [3.052, 3.777, 12.028], [4.236, 5.646, 12.515], [4.235, 1.906, 12.515], [1.546, 5.668, 12.854], [1.546, 1.884, 12.855], [4.919, -0.0, 13.564], [4.947, 3.776, 13.646], [2.194, -0.001, 13.946], [2.118, 3.776, 14.031], [3.414, 5.688, 14.667], [3.414, 1.863, 14.668], [0.88, 5.665, 15.287], [0.88, 1.886, 15.287], [4.634, -0.001, 15.869], [4.64, 3.776, 15.895], [2.339, -0.001, 16.236], [2.372, 3.776, 16.258], [4.077, 5.67, 17.109], [4.077, 1.882, 17.109], [1.799, 5.669, 17.443], [1.799, 1.882, 17.443], [0.516, -0.001, 18.075], [0.523, 3.776, 18.071], [3.03, -0.001, 18.723], [3.034, 3.776, 18.729], [4.312, 5.665, 19.348], [4.312, 1.886, 19.348], [1.55, 5.664, 19.688], [1.55, 1.887, 19.688], [4.875, -0.001, 20.546], [4.876, 3.776, 20.542], [2.111, -0.001, 20.887], [2.11, 3.776, 20.889], [3.39, 5.663, 21.503], [3.39, 1.888, 21.503], [0.866, 5.662, 22.161], [0.866, 1.889, 22.161], [4.628, -0.001, 22.792], [4.626, 3.776, 22.79], [2.34, -0.001, 23.128], [2.34, 3.776, 23.132], [4.055, 5.664, 23.974], [4.055, 1.888, 23.974], [1.784, 5.665, 24.362], [1.784, 1.886, 24.362], [0.496, -0.001, 24.964], [0.497, 3.776, 24.961]]}}], "notes_on_the_results": {"notes": ["the search could add or remove atoms at the chemical potentials given, as if from a reservoir, and the interface energy includes what that gained; had the two crystals been their only source, with pure elements left over, the same cells would give −2.19 J/m², or less if those elements reacted in turn"]}, "run_times": ["structure search with the learned potential PET-MAD, 3 runs (178 to 256 atoms): 1,691 to 2,437 s each on 16 vCPUs (AMD EPYC).", "r²SCAN relaxation in our DFT code, 2 runs (191 to 256 atoms): 643 to 698 s each on 16 vCPUs (AMD EPYC).", "r²SCAN single point in our DFT code, 2 runs (191 to 256 atoms): 755 to 1,153 s each on 16 vCPUs (AMD EPYC)."]}